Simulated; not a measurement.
{"formula": "NH6PO4", "space_group": "I-42d", "property": "Seebeck coefficient against doping and temperature", "of": {"carriers": "electrons"}, "method": {"name": "Boltzmann equation at a constant relaxation time, on r²SCAN's bands with spin–orbit coupling", "program": "The DFT code and BoltzTraP2 26.3.1", "known_error": "In our only tests with gaps over 1 eV in r²SCAN, on three oxides and TiCoSb, whose gaps reach 2.2 eV, it fell short of all 14 measured coefficients, typically by a third."}, "notes": ["BoltzTraP2 interpolated the bands from 59 k-points that symmetry leaves distinct, and misses further points near the edges by about 2 meV.", "Each mass is that of one parabolic band with as many electrons and the same conductivity or Seebeck coefficient.", "The values without an axis are for grains of all orientations side by side.", "While one sign of carrier conducts, the coefficient depends on how the relaxation time changes with energy, and not on its length. The second set of values has scattering in proportion to the density of states, which in doped crystals missed measurements by more, nearly always falling short, and sometimes had the wrong sign.", "The highest power factor is sought among the dopings of 10¹⁷ to 10²¹ per cm³ that give the coefficient the carriers' own sign, and leave the Fermi level within 0.5 eV of the gap.", "Doping only moves the Fermi level in the static crystal's bands, which is crude at 10²¹ per cm³. Phonon drag and polarons are left out, and whether the crystal can be so doped or so heated isn't calculated.", "The remaining notes are on the crystal's structure and ground state.", "The gap in r²SCAN is typically 20 to 30% too narrow, by our tests."], "caution": "Some of these results are doubtful; see the notes after them.", "values": {"net_doping_per_cm3": [1e+18, 1e+19, 1e+20, 1e+21], "seebeck_coefficient_microvolt_per_K": {"300 K": [-409, -217, -71, null], "600 K": [-498, -303, -127, null], "900 K": [-551, -354, -169, null]}, "seebeck_coefficient_with_scattering_by_density_of_states_microvolt_per_K": {"300 K": [-360, -175, -47, null], "600 K": [-451, -257, -92, null], "900 K": [-503, -307, -128, null]}, "seebeck_coefficient_by_axis_microvolt_per_K": {"a": {"300 K": [-409, -217, -71, null], "600 K": [-498, -303, -127, null], "900 K": [-551, -354, -169, null]}, "c": {"300 K": [-409, -218, -71, null], "600 K": [-499, -303, -127, null], "900 K": [-551, -354, -169, null]}}, "conductivity_over_relaxation_time_1e18_per_ohm_m_s": {"300 K": [0.054, 0.54, 5.2, null], "600 K": [0.053, 0.53, 5.2, null], "900 K": [0.052, 0.52, 5.1, null]}, "conductivity_over_relaxation_time_by_axis_1e18_per_ohm_m_s": {"a": {"300 K": [0.055, 0.55, 5.3, null], "600 K": [0.054, 0.54, 5.3, null], "900 K": [0.053, 0.53, 5.2, null]}, "c": {"300 K": [0.052, 0.52, 5.0, null], "600 K": [0.051, 0.51, 5.0, null], "900 K": [0.05, 0.5, 4.9, null]}}, "fermi_level_above_the_conduction_band_bottom_eV": {"300 K": [-0.06, 0.01, 0.15, null], "600 K": [-0.17, -0.04, 0.13, null], "900 K": [-0.3, -0.12, 0.1, null]}, "conductivity_mass_in_electron_masses": {"300 K": [0.52, 0.52, 0.54, null], "600 K": [0.53, 0.53, 0.54, null], "900 K": [0.54, 0.54, 0.55, null]}, "seebeck_mass_in_electron_masses": {"300 K": [0.52, 0.52, 0.52, null], "600 K": [0.52, 0.52, 0.52, null], "900 K": [0.52, 0.52, 0.52, null]}, "highest_power_factor_over_relaxation_time_1e10_W_per_m_K2_s": {"300 K": 3.0, "600 K": 8.4, "900 K": 15}, "doping_at_that_power_factor_per_cm3": {"300 K": 3e+19, "600 K": 9e+19, "900 K": 2e+20}, "seebeck_coefficient_at_that_power_factor_microvolt_per_K": {"300 K": -129, "600 K": -132, "900 K": -135}, "gap_of_these_bands_eV": 6.21}, "structure": {"cell": {"a": 7.371, "c": 7.633}, "sites": [["N", "4a", 0, 0, 0], ["H", "8d", 0.3551, 0.25, 0.125], ["H", "16e", 0.0185, 0.6136, 0.3264], ["P", "4b", 0, 0, 0.5], ["O", "16e", 0.0881, 0.6493, 0.8632]], "relaxed_in": "r²SCAN", "starting_structure": "a calculated one from the Materials Project"}, "ground_state": {"method": "r²SCAN", "program": "dft", "energy_above_hull_meV_per_atom": 6, "magnetic_order": "none"}, "notes_on_the_results": {"notes": ["The bands have a gap of 6.21 eV, against a gap of 6.22 eV without spin–orbit coupling.", "Within 0.3 eV of their bottom, the conduction bands have minima at Γ (one valley).", "A null Seebeck coefficient at one doping is where the Fermi level would lie over 0.5 eV beyond the gap, which wasn't calculated.", "The remaining notes are on the crystal's structure and ground state.", "The crystal lies 6 meV per atom above another structure of this formula, one from the Materials Project in space group Fdd2, made of separate H₂PO₄ and NH₄ groups."]}, "run_times": {"this_property": ["r²SCAN+SOC single point with band energies, 3 runs (24 atoms, 45 k-points): from 11 s (bands at 16 k-points) to 20 s (bands at 52 k-points) on 16 vCPUs (AMD EPYC), summing to 44 s.", "BoltzTraP2, band interpolation and Boltzmann transport (24 atoms, 18 bands, 59 irreducible k-points): 8 s on 4 vCPUs (AMD EPYC).", "BoltzTraP2, band interpolation and search for valleys (24 atoms, 18 bands, 59 irreducible k-points): 3 s on 4 vCPUs (AMD EPYC).", "Together these used 12 vCPU-minutes."]}}